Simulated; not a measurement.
{"step": "SiCl3N(CH3)2* → SiCl2N(CH3)2* + Cl*", "face": "Ti₅Si₃(0001)", "about": "Part of a network of reactions for the thermal atomic layer deposition of Ti5Si3 on itself. The slab was cut from the crystal at rev-vdW-DF2's lattice (a = 7.444, c = 5.105 Å), and is 7.7 Å thick, with its lowest 53% of atoms held and Si and Ti outermost. In rev-vdW-DF2 it had the lowest surface energy of 13 endings of 3 low-index faces that aren't polar, each in its smallest cell, at chemical potentials midway between those of the film's equilibria with its two neighbouring solids. It's a magnet in rev-vdW-DF2, with up to 0.3 μB on an atom, and the learned potentials that proposed its structures take no spin. In rev-vdW-DF2's tests of this slab with Cl, CO and an adatom, a finer k-mesh than the energies' moved an energy of adsorption by up to 0.005 eV (0.2%), and more held layers by 0.08 eV (3.8%), where the percentages are of those energies' mean size. The moments lie in the slab's held underside, and the calculated crystal has none. They vary by a few μB a cell with the method and the k-mesh, at little cost in energy. r²SCAN+rVV10 would make the clean slab a stronger magnet, and 10 meV an atom lower than without spin, but that state isn't used.", "method": "Plane-wave PAW DFT in our DFT code. rev-vdW-DF2 made the structures and vibrations, from starts that learned potentials proposed, and r²SCAN+rVV10, optB88-vdW and RPBE are single points on those structures. optB88-vdW is close kin to rev-vdW-DF2, so their agreement shows little, and RPBE has no dispersion, so it binds large fragments too weakly. A star marks what is adsorbed. Each fragment is alone in its cell on a clean face, where a film that grows is crowded and rough. Energies are electronic, with no zero-point energy unless they say so. The slab is Ti54Si36, with its lowest 48 atoms held, in a cell of 1.44 nm² by 27.5 Å, with a dipole correction. Its k-mesh is 2×2 shifted for structures and 3×3 shifted for energies, which are extrapolated from a Gaussian smearing of 0.2 eV. Each energy had a search for lower electronic states. rev-vdW-DF2's also tested for a magnet, and the other methods have spin only where it found one. Wavenumbers are with the slab held still, so by the reduced mass the stretch of a bond to one of its atoms is too low, by up to about half where that atom is much the lighter. Reactants and products are each at their lowest found, and apart, from runs that aren't among those timed here. For a metal complex that any cycle doses, a whole silane, H2, O2, O3 and N2O, that is only among the forms in which it lands from the gas. Free molecules and solids were relaxed in rev-vdW-DF2 too, in cells and meshes of their own, and each method has one cutoff for them and the slab. Atoms count as bonded within 1.22 times the sum of their covalent radii plus 0.1 Å, and hollows of different stacking aren't told apart.", "search": "The learned potential PET-MAD began 18 scans and 40 guesses with the bonds half made, and refined the lowest, which it also tried at 24 other places. Another learned potential climbed from 32 copies of the lowest tops. DFT tried 2 of the lowest paths, and a lower one may exist. Moves between sites and conformers are taken to be faster than the step. One calculator jumped between all these structures, which is the likely cause of any warning on its trajectory's energy.", "known_errors": ["Against 15 barriers of small molecules on Ru, Rh, Ir and NiAl, derived from measurements (three are those of functionals that match molecular beams, one of them RPBE), the mean absolute error was 0.41 eV (46% of the mean size) in rev-vdW-DF2, 0.50 (55%) in r²SCAN+rVV10, 0.35 (39%) in optB88-vdW and 0.16 (18%) in RPBE. On average rev-vdW-DF2 put the 7 from the gas 0.56 eV (77%) too low, the 5 splittings on the surface 0.29 eV (31%) too low and the 3 recombinations 0.28 eV (22%) too high. In rev-vdW-DF2, 29 differences between them of over 0.2 eV (0.87 on average) were 58% off, and 86% had the right sign. So rev-vdW-DF2 missed our pass mark (0.2 eV and 25%, with differences under 50% off and 85% right in sign). RPBE met it. Trends between faces are barely tested. No measured case had a halogen, a precursor or a large ligand, or was on Mo or a silicide.", "A random 162 steps were searched again on PET-MAD alone, about three times as hard and from another seed. In rev-vdW-DF2 its top was over 0.1 eV lower (about 14% of a typical barrier) in 24, and that much higher in 11. Only 10 of the lower ones were converged saddles that lead to the products, and those were at most 0.5 eV lower.", "As a test of the program alone, VASP made r²SCAN+rVV10 single points on the same structures for 1099 steps of smaller fragments without spin. Its barriers differed from our DFT code's by a mean 0.004 eV (0.6% of their mean size), and by at most 0.03."], "outcome": "The top is a saddle that was converged on DFT's forces, with a negative curvature along its mode. DFT relaxations from its two sides gave the structures before and after it. Those could stop at 0.05 eV/Å, so either may be a shelf and no true minimum. The saddle's mode hardly changes the reacting Si–Cl distance, so it's mainly another motion, such as a turn, a slide or an approach to the slab.", "top_above_the_reactants_eV": {"rev-vdW-DF2": 0.05, "r²SCAN+rVV10": 0.01, "optB88-vdW": 0.07, "RPBE": -0.2, "range": "0.27 eV, of values near zero (0.06 eV without RPBE)"}, "top_above_the_free_molecule_eV": {"rev-vdW-DF2": -1.06, "r²SCAN+rVV10": -1.13, "optB88-vdW": -1.09, "RPBE": 0.25, "range": "1.38 eV, 156% of their mean size (0.07 eV without RPBE)", "signs": "differ, but only by RPBE's"}, "reaction_energy_eV": {"rev-vdW-DF2": -4.01, "r²SCAN+rVV10": -4.13, "optB88-vdW": -3.9, "RPBE": -3.56, "range": "0.57 eV, 15% of their mean size (0.23 eV without RPBE)", "signs": "agree"}, "rates": {"about": "By transition-state theory, at kT/h over the highest in free energy of the top and the two sides, with no tunnelling, diffusion or count of equivalent paths. Where two fragments meet, a constant is per site, and is to be multiplied by both coverages. The adsorbate's atoms vibrate harmonically on a rigid slab, with imaginary modes and those under 50 cm⁻¹ raised to that, which understates the entropy of what is loosely bound.", "°C": [200, 300, 400], "forward": {"rev-vdW-DF2_zero_point_change_to_the_top_eV": -0.02, "rev-vdW-DF2_prefactor_over_the_top_at_300_°C_per_s": "1.7e+13", "log10_rate_constant_per_s": {"rev-vdW-DF2": [12.9, 13.0, 13.0], "r²SCAN+rVV10": [13.0, 13.1, 13.1], "optB88-vdW": [12.6, 12.8, 12.9], "RPBE": [13.0, 13.1, 13.1], "range": [0.4, 0.3, 0.2], "range_without_RPBE": [0.4, 0.3, 0.2]}}, "backward": {"rev-vdW-DF2_zero_point_change_to_the_top_eV": -0.01, "rev-vdW-DF2_prefactor_over_the_top_at_300_°C_per_s": "1.1e+14", "log10_rate_constant_per_s": {"rev-vdW-DF2": [-29.1, -21.6, -16.3], "r²SCAN+rVV10": [-30.3, -22.5, -17.0], "optB88-vdW": [-28.1, -20.7, -15.5], "RPBE": [-24.2, -17.5, -12.8], "range": [6.1, 5.0, 4.2], "range_without_RPBE": [2.2, 1.8, 1.5]}}, "from_the_gas": {"about": "Of an ideal gas that is trapped at every collision, and then either leaves or takes this step, on 15 sites a nm².", "collisions_per_site_and_s_at_10_Pa": [6000.0, 5500.0, 5100.0], "log10_chance_per_collision": {"rev-vdW-DF2": [0.0, 0.0, 0.0], "r²SCAN+rVV10": [0.0, 0.0, 0.0], "optB88-vdW": [0.0, 0.0, 0.0], "RPBE": [-11.2, -10.1, -9.3], "range": [11.2, 10.1, 9.3], "range_without_RPBE": [0.0, 0.0, 0.0]}}}, "in_rev-vdW-DF2": {"apart": {"SiCl3N(CH3)2*": "N to 1 Ti; Cl to 2 Ti", "SiCl2N(CH3)2*": "N to 1 Ti; Si to 3 Ti; Cl to 1 Ti (×2)", "Cl*": "Cl to 3 Ti"}, "along_the_path": {"before": {"eV_against_the_top_on_the_structures_mesh": -0.03, "parting_Si10–Cl13_Å": 2.09, "bonded": "Cl to 1 Ti (×3)"}, "top": {"eV_against_the_top_on_the_structures_mesh": 0.0, "parting_Si10–Cl13_Å": 2.1, "bonded": "Cl to 1 Ti (×3)"}, "after": {"eV_against_the_top_on_the_structures_mesh": -1.29, "parting_Si10–Cl13_Å": 3.34, "bonded": "Si to 3 Ti; Cl to 1 Ti (×2); Cl to 1 Si and 1 Ti"}}, "at_the_top": {"bonds_to_the_slab_Å": {"Cl11–Ti(s)": [2.64], "Cl12–Ti(s)": [2.63], "Cl13–Ti(s)": [2.61]}, "own_bonds_Å": {"C1–N5": 1.46, "N5–C6": 1.46, "N5–Si10": 1.71, "Si10–Cl11": 2.08, "Si10–Cl12": 2.08, "Si10–Cl13": 2.1}, "bader_charge_e": -0.2, "bader_charges_e": {"C1": 0.34, "N5": -1.46, "C6": 0.34, "Si10": 2.81, "Cl11": -0.77, "Cl12": -0.77, "Cl13": -0.77}, "work_function_eV": {"clean": 4.54, "with_it": 3.47}, "d_band_centre_of_the_bonded_atoms_when_clean_eV": 0.95, "moment_of_the_cell_μB": {"clean": 2.07, "with_it": 2.35}, "largest_move_of_a_slab_atom_Å": 0.12, "wavenumbers_cm-1": "96i 47 56 58 69 77 89 133 149 152 156 191 209 216 307 318 335 401 507 551 674 978 1057 1084 1130 1141 1273 1404 1431 1432 1443 1452 1473 2898 2900 2953 2960 3036 3044", "structure_Å": "C1 0.00 0.00 5.55; H2 0.06 0.60 6.48; H3 -0.13 -1.06 5.84; H4 -0.89 0.32 5.00; N5 1.22 0.20 4.77; C6 2.42 -0.20 5.50; H7 2.38 -1.26 5.80; H8 2.50 0.41 6.42; H9 3.32 -0.04 4.90; Si10 1.21 0.16 3.06; Cl11 -0.54 1.14 2.50; Cl12 2.96 1.13 2.50; Cl13 1.22 -1.86 2.48; Ti(s) -0.36 1.03 -0.13; Ti(s) 2.78 1.03 -0.13; Ti(s) 1.21 -1.68 -0.12"}}, "notes": ["SiCl3N(CH3)2* is taken as it lands from the gas, with no full bond from its Si to the slab. A form with one may be much lower, and may be the one in which it lands on another face.", "In RPBE the reactant lies above the free molecule at this structure, so that method's rates here mean little.", "In RPBE the top lies below the reactants or the products, so the barrier is only the rise to the higher of those."], "doubts": ["Some of these results are doubtful; see the notes after them."], "notes_on_the_results": {"doubts": ["SiCl3N(CH3)2* has no spin in r²SCAN+rVV10, which would make the slab a stronger magnet. Its energy includes rev-vdW-DF2's change with spin less the clean slab's, of -0.02 eV.", "SiCl3N(CH3)2* had the program's warning on its electronic state: unconfirmed state.", "SiCl2N(CH3)2* has no spin in r²SCAN+rVV10, which would make the slab a stronger magnet. Its energy includes rev-vdW-DF2's change with spin less the clean slab's, of -0.01 eV.", "SiCl2N(CH3)2* had the program's warning on its electronic state: unconfirmed state.", "Cl* has no spin in r²SCAN+rVV10, which would make the slab a stronger magnet. Its energy includes rev-vdW-DF2's change with spin less the clean slab's, of -0.03 eV.", "Cl* had the program's warning on its electronic state: unconfirmed state.", "The top has no spin in r²SCAN+rVV10, which would make the slab a stronger magnet. Its energy includes rev-vdW-DF2's change with spin less the clean slab's, of 0.00 eV.", "The top had the program's warning on its electronic state: unconfirmed state."]}, "run_times": ["a search for a fragment's poses with the learned potential PET-MAD (103 atoms): 1,429 s on 16 vCPUs (AMD EPYC).", "a search for a step's saddles with the learned potential PET-MAD (103 atoms): 2,403 s on 16 vCPUs (Intel Xeon).", "rev-vdW-DF2 search for a saddle and its ends in our DFT code, with the learned potential PET-MAD choosing the steps (103 atoms): 3,555 s on 16 vCPUs (Intel Xeon).", "rev-vdW-DF2 relaxation of a slab in our DFT code (90 atoms): 360 s on 16 vCPUs (AMD EPYC).", "rev-vdW-DF2 single point on a slab in our DFT code, with a search for lower electronic states, 4 runs (90 to 103 atoms): 103 to 3,225 s each on 16 vCPUs (AMD EPYC, Intel Xeon).", "r²SCAN+rVV10 single point on a slab in our DFT code, with a search for lower electronic states, 2 runs (90 to 103 atoms): 168 to 322 s each on 16 vCPUs (AMD EPYC, Intel Xeon).", "optB88-vdW single point on a slab in our DFT code, with a search for lower electronic states (90 atoms): 2,312 s on 16 vCPUs (Intel Xeon).", "RPBE single point on a slab in our DFT code, with a search for lower electronic states (90 atoms): 973 s on 16 vCPUs (AMD EPYC).", "searches for saddles and their ends with a learned potential, and not DFT (103 atoms): 23 s on one shared H100.", "rev-vdW-DF2 single point on a slab in our DFT code, with a search for lower electronic states (103 atoms): 1,099 s on 32 vCPUs (AMD EPYC).", "optB88-vdW single point on a slab in our DFT code, with a search for lower electronic states (103 atoms): 464 s on 32 vCPUs (AMD EPYC).", "RPBE single point on a slab in our DFT code, with a search for lower electronic states (103 atoms): 1,423 s on 32 vCPUs (AMD EPYC).", "rev-vdW-DF2 force constants of an adsorbate by finite differences in our DFT code, 3 runs (103 atoms): 1,076 to 2,120 s each on 16 vCPUs (AMD EPYC)."]}